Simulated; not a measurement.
{"formula": "Sr5O4", "space_group": "I4/m", "property": "spin–orbit splittings at the band edges", "method": {"name": "r²SCAN with spin–orbit coupling", "program": "dft", "known_error": "In our tests on 11 semiconductors with no atom heavier than tellurium, r²SCAN's split-off energies were typically 5% under the measured ones (in Carrier and Wei, arXiv:cond-mat/0403409), while its gaps are usually too narrow, and its spin splittings have had only one test against measurement (Sakano et al., arXiv:1205.3005)."}, "notes": ["The bands, and so the gap, were made self-consistent with spin–orbit coupling, with no atom moved.", "The crystal has an inversion, which with time reversal keeps every level twofold, so no band's spins are split.", "Coordinates of k are in the reciprocal axes of the conventional cell."], "caution": "The crystal's structure or ground state is in some doubt; see the notes after the results.", "structure": {"cell": {"a": 8.327, "c": 5.234}, "sites": [["Sr", "2a", 0, 0, 0], ["Sr", "8h", 0.1888, 0.3902, 0], ["O", "8h", 0.1012, 0.6986, 0]], "relaxed_in": "r²SCAN", "starting_structure": "a calculated one from the Alexandria database"}, "values": {"r²SCAN_gap_without_the_coupling_eV": 0.09, "r²SCAN_gap_with_the_coupling_eV": 0.09, "valence_top_at": "zone-boundary point k = (0.5, 0.5, 0.5)", "conduction_bottom_at": "zone-boundary point k = (1, 0, 0)", "valence_spin_splitting_meV": 0, "valence_spin_splitting_coefficient_α_eV_Å": 0, "conduction_spin_splitting_meV": 0, "conduction_spin_splitting_coefficient_α_eV_Å": 0}, "ground_state": {"method": "r²SCAN", "program": "dft", "energy_above_hull_meV_per_atom": 94, "magnetic_order": "none"}, "notes_on_the_results": {"notes": ["Without the coupling, neither edge is a threefold level that lies clear of the other bands, so no split-off energy is given.", "The remaining notes are on the crystal's structure and ground state.", "In r²SCAN, a gap as narrow as this crystal's is often half the real one, or less."]}, "run_times": {"this_property": ["r²SCAN+SOC single point with band energies (9 atoms, 160 k-points, with a search for the band edges over many further k-points): 9 s on 16 vCPUs (AMD EPYC)."]}}